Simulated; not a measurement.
{"formula": "OsGe2", "space_group": "C2/m", "property": "the formation energy and the cohesive energy", "method": {"name": "the RPA on formation and cohesion, starting from the crystal as relaxed in r²SCAN", "program": "VASP 6.6.1", "as_run": ["VASP calculated the energy by the RPA, with exact exchange, on r²SCAN's orbitals, for the structure that r²SCAN relaxed, and moved no atom."], "by_quantity": ["formation energy, cohesive energy: RPA"], "in_general": "Exact exchange plus correlation in the random-phase approximation (RPA), on r²SCAN's orbitals, for the relaxed crystal, its elements and most free atoms, without vibrations. It takes metals and magnets. In our tests it missed 41 measured formation enthalpies by 0.05 eV per atom on average, and r²SCAN by 0.07. Twelve light insulators' cohesive energies were 0.1 to 0.4 eV per atom below the measurements in Goldzak et al. (2022). VASP gives the exchange and correlation energies. In a second check, our DFT code repeats them for the crystal and most elements, but no free atom. Our own scripts combine and extrapolate runs with several cutoffs, k-meshes, boxes and frozen cores.", "caveats": ["The error is judged from the changes with the k-mesh and from tests against a second program. The cohesive energy's error also has an allowance for the free atoms, which is largest, and partly a guess, for an open d shell. Both errors leave out the RPA's own error.", "The RPA's orbitals, r²SCAN's and not PBEsol's, were chosen here partly because they matched measured energies and volumes slightly better, in tests that may have included this crystal."]}, "notes": ["VASP calculated the energy by the RPA, with exact exchange, on r²SCAN's orbitals, for the structure that r²SCAN relaxed, and moved no atom.", "The exact exchange has a correction for the frozen outer core of Ge, from separate runs with and without those shells in the valence.", "The error is judged from the changes with the k-mesh and from tests against a second program. The cohesive energy's error also has an allowance for the free atoms, which is largest, and partly a guess, for an open d shell. Both errors leave out the RPA's own error. Between two forms of one formula the elements cancel, which usually leaves an error of 0.01 to 0.025 eV per atom. The calculations went as far as 72 k-points for OsGe₂, with reduced cutoffs on the finest mesh."], "structure": {"cell": {"a": 8.995, "b": 3.112, "c": 7.711, "beta": 119.2}, "sites": [["Os", "4i", 0.1545, 0, 0.2012], ["Ge", "4i", 0.144, 0, 0.5321], ["Ge", "4i", 0.3987, 0, 0.1085]], "relaxed_in": "r²SCAN", "starting_structure": "a calculated one from the Materials Project"}, "values": {"formation_energy_by_the_RPA_in_eV_per_atom": -0.07, "cohesive_energy_by_the_RPA_in_eV_per_atom": 5.54}, "notes_on_the_results": {"notes": ["Formation energy by the RPA: −0.07 ± 0.03 eV per atom, from hcp Os (space group P6_3/mmc) and Ge (space group Fd-3m), whose energies were found beforehand. Solid Os and Ge are as r²SCAN+rVV10 relaxed them.", "r²SCAN itself gives a formation energy of −0.058 eV per atom.", "Cohesive energy by the RPA: 5.54 ± 0.21 eV per atom, from free atoms, without zero-point motion. For comparison, it gives 8.7 ± 0.6 for hcp Os and 3.87 for Ge, in eV per atom.", "r²SCAN itself gives a cohesive energy of 5.35 eV per atom. On the same structure as the RPA, exact exchange alone gives 1.9 eV per atom. All of these leave out spin–orbit coupling, which lowers a free atom of Os, whose shell is open. That alone would make a measured cohesive energy lower."], "on_the_method": {"uncertainty_of_the_calculation": {"formation energy": "0.03 eV per atom", "cohesive energy": "0.21 eV per atom"}}}, "run_times": {"this_calculation": ["Choice of k-meshes: 1 s on 4 vCPUs (AMD EPYC).", "VASP, r²SCAN ground state (6 atoms, 3,888 k-points): 20 min on 16 vCPUs (AMD EPYC).", "VASP, RPA@r²SCAN total energy with its ground state (6 atoms, 18 k-points, 460 eV cutoff, all bands, 307 eV response cutoff): 42 min on 32 vCPUs (AMD EPYC).", "VASP, EXX@r²SCAN energy with its ground state, 2 runs (6 atoms, 32 k-points): 2.2 to 4.8 min each on 16 vCPUs.", "VASP, RPA@r²SCAN total energy at reduced cutoffs with its ground state (6 atoms, 18 k-points, 380 eV cutoff, bands to 220 eV, 150 eV response cutoff): 5.4 min on 16 vCPUs (AMD EPYC).", "VASP, RPA@r²SCAN total energy at reduced cutoffs with its ground state, 2 runs (6 atoms, 380 eV cutoff, bands to 220 eV, 150 eV response cutoff): 9.2 min (32 k-points) and 35 min (72 k-points) on 32 vCPUs (AMD EPYC).", "Together these used 55 vCPU-hours."]}}